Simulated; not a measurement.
{"formula": "ScRh2Sb", "space_group": "Fm-3m", "property": "Bader charges", "method": {"name": "r²SCAN, with Bader's analysis of the density", "program": "our DFT code", "known_error": "In our tests on over 100 crystals, our DFT code's and VASP's mean charges of an element differed by 0.01 e in the median, and by about 0.3 e at most, in perchlorates, where our DFT code's match a calculation with all the electrons."}, "notes": ["A Bader charge is not an oxidation state: in a salt it's usually smaller, and in an alloy it also counts how the atoms share the space.", "Our own script averages the atoms' charges, and gives any maximum of the density on a bond between two like atoms of a non-metal or metalloid to those atoms.", "Electrons between the atoms, as in an electride, count as an atom's unless the density has a maximum there.", "The values leave out spin–orbit coupling."], "caution": "The crystal's structure or ground state is in some doubt; see the notes after the results.", "structure": {"cell": {"a": 6.417}, "sites": [["Sc", "4a", 0, 0, 0], ["Rh", "8c", 0.25, 0.25, 0.25], ["Sb", "4b", 0.5, 0.5, 0.5]], "relaxed_in": "r²SCAN", "starting_structure": "a calculated one from the Alexandria database"}, "values": {"mean_charges_e": {"Sc": 1.58, "Rh": -0.85, "Sb": 0.12}, "mean_basin_volumes_Å3": {"Sc": 9.9, "Rh": 18.6, "Sb": 19.0}}, "ground_state": {"method": "r²SCAN", "program": "our DFT code", "energy_above_hull_meV_per_atom": 66, "magnetic_order": "none"}, "notes_on_the_results": {"notes": ["The remaining notes are on the crystal's structure and ground state.", "Another structure of this formula, one from OQMD in space group I4/mmm, lies 41 meV per atom below the crystal."]}, "run_times": {"this_property": ["Our DFT code, r²SCAN single point with Bader charges (4 atoms, 15×15×15 k-mesh): 18 s on 4 vCPUs (Intel Xeon)."]}}